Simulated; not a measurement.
{"formula": "NbNi4Ir", "space_group": "F-43m", "property": "magnetic moments under pressure", "method": {"name": "r²SCAN, from cells of slightly less and more volume with the shape and atoms relaxed, at 0 K", "program": "dft", "known_error": "In our tests of r²SCAN on three strongly magnetic metals, the net moment's fall with pressure was within 12% of the measured one in two of them, but three times too small in YFe₂, and in 29 crystals whose d ln m/d ln V was 1 or more, another meta-GGA found no magnetic order in half, and typically differed by a factor of two in the rest."}, "notes": ["The values leave out spin–orbit coupling."], "caution": "The crystal's structure or ground state is in some doubt; see the notes after the results.", "structure": {"cell": {"a": 6.607}, "sites": [["Nb", "4a", 0, 0, 0], ["Ni", "16e", 0.624, 0.624, 0.624], ["Ir", "4c", 0.25, 0.25, 0.25]], "relaxed_in": "r²SCAN", "starting_structure": "a calculated one from the Alexandria database"}, "values": {"log_moment_slope_with_log_volume": 1.73, "hydrostatic_bulk_modulus_GPa": 261}, "ground_state": {"method": "r²SCAN", "program": "dft", "energy_above_hull_meV_per_atom": 5, "magnetic_order": "ferromagnetic"}, "notes_on_the_results": {"notes": ["With 2% less and more volume (steps of 0.02 in ln V), and the shape and atoms relaxed, in the same magnetic order, the pressure changes by +5.46 and −4.96 GPa, which is a bulk modulus of 261 GPa.", "The integral of the spin density's size, which is 0.40 μB per atom, changes by −3.43% when squeezed and by +3.49% when stretched, so d ln m/d ln V is 1.73. The net moment changes by −0.045 and +0.044 μB per formula unit.", "The remaining notes are on the crystal's structure and ground state.", "DFT often gives a metal weak moments that the real one lacks, so this one's may not be real."]}, "run_times": {"this_property": ["r²SCAN relaxation in a fixed cell, 3 runs (6 atoms, 11×11×11 k-mesh, spin-polarised): from 9 s (1 step) to 16 s (3 steps) on 16 vCPUs (AMD EPYC), summing to 38 s."]}}